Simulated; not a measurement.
{"formula": "PbV2Cl6", "space_group": "P-31m", "property": "Bader charges", "method": {"name": "r²SCAN+U+rVV10 (U = 1 eV on V), with Bader's analysis of the density", "program": "our DFT code", "known_error": "In our tests on over 100 crystals, our DFT code's and VASP's mean charges of an element differed by 0.01 e in the median, and by about 0.3 e at most, in perchlorates, where our DFT code's match a calculation with all the electrons."}, "notes": ["A Bader charge is not an oxidation state: in a salt it's usually smaller, and in an alloy it also counts how the atoms share the space.", "Our own script averages the atoms' charges, and gives any maximum of the density on a bond between two like atoms of a non-metal or metalloid to those atoms.", "The values leave out spin–orbit coupling.", "The remaining notes are on the crystal's structure and ground state.", "In our tests on five chlorides and bromides, the gap in r²SCAN with a U was up to 1.5 eV too narrow.", "With spin–orbit coupling a gap in r²SCAN+U+rVV10 is usually too narrow, so it needn't be nearer the real one than the gap without.", "r²SCAN+U+rVV10 can choose the wrong magnetic order, or give one to a crystal that really has none."], "values": {"mean_charges_e": {"Pb": 1.37, "V": 1.46, "Cl": -0.72}, "mean_basin_volumes_Å3": {"Pb": 24.2, "V": 11.3, "Cl": 29.0}}, "structure": {"cell": {"a": 6.419, "c": 6.209}, "sites": [["Pb", "1a", 0, 0, 0], ["V", "2d", "1/3", "2/3", 0.5], ["Cl", "6k", 0.365, 0, 0.2714]], "relaxed_in": "r²SCAN+U+rVV10 (U = 1 eV on V)", "starting_structure": "a calculated one from the Alexandria database"}, "ground_state": {"method": "r²SCAN+U+rVV10", "program": "our DFT code", "energy_above_hull_meV_per_atom": 33, "magnetic_order": "antiferromagnetic"}, "run_times": {"this_property": ["Our DFT code, r²SCAN+U+rVV10 single point with Bader charges (18 atoms, 108 k-points, spin-polarised): 13 s on 16 vCPUs (AMD EPYC)."]}}